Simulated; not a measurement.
{"formula": "MgVSiO5", "space_group": "P1", "property": "magnetic ground state among collinear orders", "method": {"name": "r²SCAN+U (U = 1 eV on V)", "program": "dft", "known_error": "On oxides and halides with a U in our tests, it told rightly whether a magnet has a net moment or is an antiferromagnet in 158 of 184, missed measured ordered moments by 0.3 μB on average, and gave an order to 10 of 11 that really have none. Its competing phases and elements may have used any of our builds. Put on one zero, their energies agreed within 0.13 meV per atom in nine of ten, but about one magnetic run in fifty ended in another state."}, "notes": ["The moments are spins alone, and a site's is that within a sphere whose radius is about 0.4 of its atom's shortest bond.", "A label such as V1 counts that element's sites, in the structure's order.", "A U can give moments to a compound with one d electron that really has none, as it does the metal SrVO₃, and VO₂, whose ions really pair."], "caution": "Some of these results are doubtful; see the notes after them.", "values": {"magnetic_order": "antiferromagnetic", "kind_of_order_is_decided_in_this_method": false, "net_moment_μB_per_formula_unit": 0.0, "site_moments_μB": {"V1": [0.75, -0.75], "V2": [0.74, -0.74], "O5": [0.08, -0.08], "O8": [0.08, -0.08]}, "list_of_orders": [{"order": "the ground state's order (spins opposed in none of the V1–V2 pairs at 3.43 Å, none at 3.54 Å, none of the V1–V1 pairs at 5.08 Å and all at 5.32 Å)", "energy_meV_per_magnetic_atom": -0.4}, {"order": "parallel spins", "energy_meV_per_magnetic_atom": 0}, {"order": "spins opposed in none of the V1–V2 pairs at 3.43 Å, none at 3.54 Å, all of the V1–V1 pairs at 5.08 Å and all at 5.32 Å", "energy_meV_per_magnetic_atom": 0.5}, {"order": "spins opposed in all of the V1–V2 pairs at 3.43 Å, none at 3.54 Å, none of the V1–V1 pairs at 5.08 Å and all at 5.32 Å", "energy_meV_per_magnetic_atom": 0.6}]}, "structure": {"cell": {"a": 5.083, "b": 5.325, "c": 6.952, "alpha": 104.85, "beta": 101.59, "gamma": 107.94}, "sites": [["Mg", "1a", 0, 0, 0], ["Mg", "1a", 0.2895, 0.6078, 0.4971], ["V", "1a", 0.6307, 0.287, 0.2165], ["V", "1a", 0.6653, 0.2714, 0.7106], ["Si", "1a", 0.3446, 0.6012, 0.934], ["Si", "1a", 0.9569, 0.9516, 0.4463], ["O", "1a", 0.0712, 0.4888, 0.7217], ["O", "1a", 0.2538, 0.0436, 0.6333], ["O", "1a", 0.3334, 0.3871, 0.0665], ["O", "1a", 0.3471, 0.8992, 0.0738], ["O", "1a", 0.5449, 0.3568, 0.443], ["O", "1a", 0.63, 0.6429, 0.8505], ["O", "1a", 0.6799, 0.9262, 0.5355], ["O", "1a", 0.7517, 0.2213, 0.9415], ["O", "1a", 0.9424, 0.6478, 0.3051], ["O", "1a", 0.9531, 0.1491, 0.2986]], "relaxed_in": "r²SCAN+U (U = 1 eV on V)", "starting_structure": "a calculated one from the Materials Project"}, "ground_state": {"method": "r²SCAN+U", "program": "dft", "energy_above_hull_meV_per_atom": 46}, "notes_on_the_results": {"notes": ["By their coarse meshes of k-points, the list's energies can be several meV off.", "Learned potentials relaxed some other structures of this formula and put them higher, and DFT didn't calculate them, so one may still be lower.", "The magnetic order is undecided, since the lowest states are too close to rank with confidence. One of them has a net moment of 1.0 μB per formula unit, and the values are for another. Spins are parallel out to 5.08 Å, and opposed in all of the V1–V1 pairs at 5.32 Å and in all of the V2–V2 pairs at 5.32 Å. The spins form alternating (010) layers, 4.8 Å apart.", "This is the lowest state found from 18 collinear starts. The list's distances and energies, per V, are from rougher runs with fewer k-points, on the structure relaxed from parallel spins. With the full k-points, and relaxed only where that promised a gain, this state lies 0.4 meV per V below parallel spins. Relaxing this order promised next to no gain, so its structure is the one to which the parallel start relaxed. The gap depends on the order: in r²SCAN+U and on the same k-points, another state, with a net moment of 1.0 μB per formula unit, has a gap that is 0.08 eV narrower. In the rougher runs, an opposed order at +1.0 meV per V has a gap in r²SCAN+U that is 0.32 eV wider than parallel spins'. The list leaves out further states, from +0.7 up.", "The electrons with a U may settle in several states, and this is the lowest that a search found in this cell."]}}